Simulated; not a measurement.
{"formula": "Ba5SiO4Cl6", "space_group": "C2/c", "property": "effective masses", "method": {"name": "r²SCAN without spin–orbit coupling or phonons, as the bare bands' conductivity masses, averaged over each edge's carriers at 300 K", "program": "The DFT code and BoltzTraP2 26.3.1", "known_error": "We have no test on bands as narrow as its holes', whose masses depend strongly on the functional, and whose real carriers often hop as small polarons, while in our tests the electrons' masses of 12 semiconductors were 8% off HSE06's."}, "notes": ["A carrier's mass is the harmonic mean over directions.", "The distance to the next band is the least at one k-point, among the states within 0.1 eV of the edge.", "A density-of-states mass gives the effective density of states at 300 K, and can lie under the conductivity mass where a band isn't parabolic.", "The remaining notes are on the crystal's structure and ground state.", "The gap in r²SCAN is typically 20 to 30% too narrow, by our tests."], "values": {"electron_mass_mₑ": 0.65, "electron_masses_by_direction_mₑ": {"at 11° from [10−1]": 0.56, "along b": 0.71, "along [101]": 0.71}, "electron_density_of_states_mass_mₑ": 0.6, "effective_density_of_conduction_states_at_300_K_per_cm3": 1.2e+19, "conduction_bottom_at": "Γ", "distance_to_the_next_conduction_band_eV": 0.16, "hole_mass_mₑ": 7.3, "hole_masses_by_direction_mₑ": {"at 5° from c": 3.6, "along b": 11, "at 5° from the normal to the bc plane": 25}, "hole_density_of_states_mass_mₑ": 5.3, "effective_density_of_valence_states_at_300_K_per_cm3": 3.1e+20, "valence_top_at": "Γ", "distance_to_the_next_valence_band_eV": 0.0}, "structure": {"cell": {"a": 9.485, "b": 14.791, "c": 11.777, "beta": 104.7}, "sites": [["Ba", "4e", 0, 0.7019, 0.25], ["Ba", "8f", 0.0541, 0.1271, 0.4803], ["Ba", "8f", 0.1535, 0.4225, 0.1334], ["Si", "4e", 0, 0.9227, 0.25], ["O", "8f", 0.0786, 0.02, 0.8674], ["O", "8f", 0.1211, 0.1438, 0.7145], ["Cl", "4c", 0.25, 0.25, 0], ["Cl", "4e", 0, 0.2584, 0.25], ["Cl", "8f", 0.1314, 0.3499, 0.5498], ["Cl", "8f", 0.1771, 0.4713, 0.8674]], "relaxed_in": "r²SCAN", "starting_structure": "a measured one from the Crystallography Open Database"}, "ground_state": {"method": "r²SCAN", "program": "dft", "energy_above_hull_meV_per_atom": 0, "magnetic_order": "none"}, "run_times": {"this_property": ["r²SCAN single point with band energies, 5 runs (32 atoms, 12 k-points): from 22 s (bands at 28 k-points) to 3.1 min (bands at 320 k-points) on 16 vCPUs (AMD EPYC), summing to 6.6 min.", "BoltzTraP2, band interpolation and Boltzmann transport (32 atoms, 10 bands, 249 irreducible k-points): 4 s on 4 vCPUs (AMD EPYC).", "Together these used 1.8 vCPU-hours."]}}